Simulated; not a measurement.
{"formula": "SnTe", "space_group": "Fm-3m", "property": "vacancy", "of": {"defect": "Sn vacancy", "charge": 0}, "method": {"name": "r²SCAN+rVV10 supercell, relaxed in a fixed cell", "program": "dft", "known_error": "In 25 pure metals the vacancy's energy was 0.3 eV from the measured one on average and up to 1.1 eV off; no alloy or metallic compound was checked, and of magnetic compounds only two oxides, whose O vacancies were 0.3 and 0.9 eV too high."}, "notes": ["The values leave out spin–orbit coupling.", "The remaining notes are on the crystal's structure and ground state.", "The ground state's two gaps alone don't show whether spin–orbit coupling has inverted the bands."], "caution": "The crystal's structure or ground state is in some doubt; see the notes after the results.", "values": {"formation_energy_with_its_atom_put_in_its_element_eV": null, "element_as": null, "change_of_net_moment_muB": null}, "structure": {"cell": {"a": 6.33}, "sites": [["Sn", "4a", 0, 0, 0], ["Te", "4b", 0.5, 0.5, 0.5]], "relaxed_in": "r²SCAN+rVV10", "starting_structure": "a measured one from the Crystallography Open Database"}, "ground_state": {"method": "r²SCAN+rVV10", "program": "dft", "energy_above_hull_meV_per_atom": 0, "magnetic_order": "none"}, "notes_on_the_results": {"notes": ["Its energy isn't settled. The electrons or holes that it frees crowd the bands of so small a supercell, which can make its energy far too high. In a supercell of 64 atoms that repeats every 12.7 Å, the calculation gave 0.67 eV for the vacancy, against grey Sn (space group Fd-3m). A lone vacancy's energy in this crystal may be very different, so nothing here counts as a value. A learned potential (PET-OMat) gave DFT its first guess.", "The remaining notes are on the crystal's structure and ground state.", "The ground state's bands, in r²SCAN+rVV10, touch or overlap only slightly, and that functional can close a real gap."]}, "run_times": {"this_property": ["The learned potential PET-OMat, relaxations of a supercell with a vacancy (63 atoms, 1 defect position): 21 s on 16 vCPUs (AMD EPYC).", "r²SCAN+rVV10 relaxation in a fixed cell, 2 runs (2×2×2 k-mesh, 4 steps): 2.0 min (64 atoms) and 5.3 min (63 atoms) on 16 vCPUs.", "r²SCAN+rVV10 single point, 4 runs (63 atoms): from 33 s (3×3×3 k-mesh) to 3.0 min (2×2×2 k-mesh, spin-polarised) on 16 vCPUs, summing to 7.5 min.", "r²SCAN+rVV10 single point, 2 runs (2 atoms): 3 s (864 k-points) and 4 s (256 k-points) on 4 vCPUs (Intel Xeon).", "Together these used 4.1 vCPU-hours.", "Its runs, timed or not, include those on the perfect crystal, but not any shared ones behind its element's energy."]}}